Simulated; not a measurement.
{"formula": "Li3Ce3USe8", "space_group": "R-3m", "property": "magnetic ground state among collinear orders", "method": {"name": "r²SCAN+rVV10", "program": "dft", "known_error": "On compounds of Ce, Yb and the actinides in our tests, it told rightly whether a magnet has a net moment or is an antiferromagnet in 29 of 41, and gave moments to 30 of 43 that have no magnetic order. Its competing phases and elements may have used any of our builds. Put on one zero, their energies agreed within 0.13 meV per atom in nine of ten, but about one magnetic run in fifty ended in another state."}, "notes": ["The moments are spins alone, and a site's is that within a sphere whose radius is about 0.4 of its atom's shortest bond.", "A label such as Se2 counts that element's sites, in the structure's order.", "r²SCAN leaves the 4f electron of trivalent Ce at the Fermi level, which can make an insulator a metal. A partly filled 4f shell has several states in r²SCAN, and a calculation can end in one that is up to 0.1 eV per atom above the lowest.", "A partly filled 5f shell has several states in r²SCAN, and a calculation can end in one that is up to 0.1 eV per atom above the lowest, with another gap and another ranking of the magnetic orders.", "The moments on uranium are the spins alone, without the orbital moment, which opposes the spin and is usually as large or larger. The real moments on uranium, and their order, may be quite different, or they may vanish.", "r²SCAN puts the filled 5f levels of uranium too high and the empty ones too low, so the real gap may be much wider than r²SCAN's.", "The moment on Ce is the spin alone, without the orbital moment, which opposes the spin and is usually larger."], "caution": "Some of these results are doubtful; see the notes after them.", "structure": {"cell": {"a": 8.492, "c": 19.056}, "sites": [["Li", "9d", 0.5, 0, 0.5], ["Ce", "9e", 0.5, 0, 0], ["U", "3a", 0, 0, 0], ["Se", "6c", 0, 0, 0.2467], ["Se", "18h", 0.1599, 0.8401, 0.0841]], "relaxed_in": "r²SCAN+rVV10", "starting_structure": "a calculated one from the Alexandria database"}, "values": {"magnetic_order": "ferromagnetic", "kind_of_order_is_decided_in_this_method": false, "net_moment_μB_per_formula_unit": 5.0, "magnetisation_T": 0.15, "site_moments_μB": {"Ce": 1.0, "U": 1.98, "Se2": -0.04}, "list_of_orders_from_another_structure_or_filling": [{"order": "spins opposed in 2/3 of the Ce–Ce pairs at 4.23 Å, 2/3 at 6.82 Å and 2/3 of the Ce–U pairs at 4.23 Å", "energy_meV_per_magnetic_atom": -110}, {"order": "parallel spins with another filling of the orbitals", "energy_meV_per_magnetic_atom": -79}, {"order": "Ce opposed to U (spins opposed in none of the Ce–Ce pairs at 4.23 Å, none at 6.82 Å and all of the Ce–U pairs at 4.23 Å)", "energy_meV_per_magnetic_atom": -66}, {"order": "parallel spins", "energy_meV_per_magnetic_atom": 0}]}, "ground_state": {"method": "r²SCAN+rVV10", "program": "dft", "energy_above_hull_meV_per_atom": 48}, "notes_on_the_results": {"notes": ["By their coarse meshes of k-points, the list's energies can be several meV off.", "The magnetic order is undecided, since no other order was obtained on this structure. The values are for the one that reached it.", "This is the lowest state found from 11 collinear starts. The list's distances and energies, per Ce or U atom, are from rougher runs with fewer k-points, on the structure to which parallel spins first relaxed. With the two compared states relaxed and with the full k-points, the lowest of them no longer lies lower. The list leaves out further states, from +0.9 up. In the list, the states at −66 and 0 are metals.", "Parallel spins gain 61 meV per Ce or U atom on leaving the crystal's symmetry, under which the electrons share a degenerate level's orbitals equally. That comes from filling some of those orbitals rather than others, together with the distortion, and mostly from the filling if the atoms hardly move. No other order was obtained there, so none is compared with it.", "Spin–orbit coupling, which the search of orders leaves out, splits an f shell's levels by itself, so the real crystal may gain nothing by distorting.", "A distortion to a lower symmetry strains the crystal by up to 0.2%, which is averaged out in the structure that is given.", "The list is from before parallel spins gained 61 meV per Ce or U atom, so its differences hold much of that gain, and aren't couplings of the spins.", "Its bands and formation energy have no values with spin–orbit coupling, since the further runs for that didn't find the crystal's gap again, even without the coupling.", "The sizes of their spin moments in μB with the coupling, and in brackets without it, are: Ce 1.00 (1.00), U 1.84 (1.95), net 4.86 (5.00) per formula unit."]}}